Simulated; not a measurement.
{"formula": "La2AuSn8", "space_group": "P4/mmm", "property": "optical response and colour of a metal", "method": {"name": "r²SCAN", "program": "dft", "known_error": "In our tests on 21 metals, its reflectance near 633 nm missed the measured one by 4 percentage points in the median, but by 19 to 28 in copper, TiN and AuAl₂, and in an earlier test by 38 in VN."}, "notes": ["The spectrum is that of independent particles, without local fields or spin–orbit coupling. The free electrons' damping isn't calculated, but taken as 0.1 eV. The transitions between bands are smeared by 0.1 eV, and their lifetimes, which would smooth peaks and dips, are left out.", "A reflectance is a flat surface's at normal incidence, and the colour is that of its mirror reflection in daylight. They and ε are means over polarisations. The film is free-standing and has that mean ε, and the sunlight is AM1.5G. The sphere is far smaller than the wavelength, and a value for a range is a mean over photon energy.", "r²SCAN misplaces the f levels of La, so the transitions from or to them are unreliable.", "The lowest plasmon is taken as the first energy at which ε₁ rises through zero with an ε₂ under 2, or under 5 if that zero is sharp. The strongest peak of energy loss can lie far higher. Over 8 eV ε₁ often grazes zero, so the plasmon can be many eV wide, and another zero could have counted. Its energy hasn't been tested against measurement.", "The remaining notes are on the crystal's structure and ground state.", "r²SCAN puts grey tin, the reference for Sn, about 0.1 eV per atom too far below white tin, the metal (against the real difference in Mehl et al., arXiv:2010.07168). So a metal's formation energy can be about 0.1 eV too high for each Sn atom, as our fit to measured intermetallics also finds, with a wide scatter. That changes its energy above the hull only where elemental Sn is a competing phase."], "structure": {"cell": {"a": 4.767, "c": 13.253}, "sites": [["La", "2g", 0, 0, 0.325], ["Au", "1a", 0, 0, 0], ["Sn", "2e", 0, 0.5, 0.5], ["Sn", "2h", 0.5, 0.5, 0.3096], ["Sn", "4i", 0, 0.5, 0.1284]], "relaxed_in": "r²SCAN", "starting_structure": "a calculated one from the Alexandria database"}, "values": {"unscreened_plasma_energy_of_free_electrons_eV": 4.94, "least_unscreened_plasma_energy_over_polarisations_eV": 4.44, "polarisation_of_plasmon_and_onset": "across c", "lowest_plasmon_eV": 13.24, "interband_onset_eV": null, "reflectance_percent": {"450 nm": 65, "550 nm": 72, "633 nm": 76, "650 nm": 76}, "permittivity_at_633_nm": {"ε1": -21, "ε2": 22}, "interband_ε2": {"0.5 eV": 157, "0.75 eV": 88, "1 eV": 63, "1.25 eV": 46, "1.5 eV": 35, "2 eV": 20, "3 eV": 13, "5 eV": 5.3}, "plasmonic_quality_−ε1/ε2_at_633_nm": 0.96, "colour_CIELAB": {"L*": 88, "a*": 1, "b*": 5, "C*": 5}, "sunlight_absorbed_by_an_opaque_piece_percent": 25, "daylight_through_a_10_nm_film_percent": 20, "width_of_hyperbolic_range_eV": 0.0, "absorption_of_a_small_sphere_in_water_um2_per_um3": {"400 to 700 nm": 13, "700 to 1350 nm": 2.6}, "mean_interband_ε2_from_800_to_2500_nm": 70}, "ground_state": {"method": "r²SCAN", "program": "dft", "energy_above_hull_meV_per_atom": 122, "magnetic_order": "none"}, "notes_on_the_results": {"notes": ["The free electrons' plasma energy is 4.94 eV (5.2 across c and 4.4 along c). The plasmon is given for light polarised across c, where the crystal conducts best. With the transitions between bands, the lowest plasmon lies at 13.24 eV, where that polarisation's ε₁ rises through zero and ε₂, with the free electrons' part, is 0.37.", "For light polarised across c, the ε₂ of the transitions between bands is already over 1 at 0.3 eV, the lowest energy that is looked at, so no onset is given. A clear window, in which it stays under 1 just above the plasmon, is looked for only where the plasmon lies under 5 eV.", "At 633 nm, depending on the polarisation, it reflects 74% across c and 78% along c, a contrast of 4 points.", "The absorption of a small sphere of it in water has no strong, clear peak between 0.5 and 5 eV, but rises to 85 μm² per μm³ by 5 eV. The sphere's plasmon needs ε₁ near −3.5 and a small ε₂."]}, "run_times": {"this_property": ["r²SCAN single point with independent-particle optics (11 atoms, 196 k-points, 98-point k-mesh for the optics, 185 bands, k·p interpolation between the k-points): 2.8 min on 4 vCPUs (Intel Xeon)."]}}